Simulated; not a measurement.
{"material": "amorphous SiO₂/largely crystalline HfO₂ with an oxide layer of 75% Th and 25% Ba", "family": "dipole layers between amorphous silica and largely crystalline hafnia", "design": {"dopant": "Th", "codopant": "Ba", "share": 25}, "added_cations_1e14_per_cm2": {"Ba": 1.81, "Th": 5.44}, "method": "Learned potentials made this structure. NEP89 quenched the two films, and PET-MAD relaxed them, and then, with every mass set to 25 u, melted the middle of the stack at 5000 K, held it at 3200 K for 4.5 ps, cooled it to 1400 K in 9 ps and then to 100 K, and relaxed it. r²SCAN at 500 eV (PAW, Γ point, dipole correction) then relaxed it for up to 12 steps, towards 0.12 eV/Å. Atoms tagged 0 stayed where the potentials put them, and those tagged 2 moved as one body. The undoped stacks' and crystalline oxides' values were calculated beforehand in the DFT code, with the same PAW files. A threshold shift is the vacuum step of a blank, which is the same stack with a layer of HfO₂, less this stack's.", "check_against_measurements": "This method missed its check: for six elements, differences between mean shifts were 0.32 V off, where 0.25 was allowed and predicting no change gives 0.44. That supports a large change's direction, and not its size. The other quantities are unchecked. No measured shift was compared for Ba. No measured shift was compared for Th.", "limits": "There is no silicon channel, gate metal or fixed charge, and the layer was put at the interface by hand. The potentials have no explicit long-range electrostatics. PET-MAD's energies favour large dipoles more than r²SCAN's do, so it probably exaggerates differences between layers. The slab's free faces can set its gap. The melt's height is fixed by an assumed volume for each oxide, which the added thickness mostly repeats.", "note": "This is one small glass. Its step scatters from glass to glass by 0.6 to 1.2 V, depending on the layer, so only the mean of many is a prediction. A state's shares are as the DFT code divides it among the atoms, and another division would give other shares.", "zero_of_the_shifts": "The blank only adds HfO₂ to HfO₂, which should shift nothing, yet its vacuum step lies 0.26 ± 0.05 V from that of the stack with no layer, for an unknown cause. So the zero of these shifts is unsure by about that much, and those from the blank were mostly more negative than the measured ones.", "threshold_shift_of_all_cells_V": {"mean": -0.793, "standard_error": 0.072, "cells": 128, "mean_from_the_stack_with_no_layer": -0.529}, "r2SCAN": {"vacuum_step_hafnia_less_silica_eV": 0.098, "slab_gap_eV": 3.92, "highest_filled_state_shares": {"O": 0.96, "Si": 0.0, "Hf": 0.04, "Th": 0.0, "Ba": 0.0}, "lowest_empty_state_shares": {"O": 0.68, "Si": 0.2, "Hf": 0.01, "Th": 0.1, "Ba": 0.01}, "threshold_shift_V": -1.049, "largest_force_left_eV_per_angstrom": 0.079, "dopants": {"Ba": {"effective_coordination_number": 5.59, "oxygen_bond_angstrom": 2.723, "share_of_its_oxygens_on_Si": 0.25, "share_of_its_oxygens_on_Hf": 0.83}, "Th": {"effective_coordination_number": 5.75, "oxygen_bond_angstrom": 2.353, "share_of_its_oxygens_on_Si": 0.3, "share_of_its_oxygens_on_Hf": 0.59}}, "Si_O_Si_bridges": 44, "oxygens_on_one_Si": 8, "O_O_bonds": 0}, "structure_from_the_learned_potentials": {"cell_angstrom": [10.5, 10.5, 30.0], "elements": "O O O O Si O O Si O O O Si O O Si O O Si O O O O O O O O O O Si O Si O Si O O Si O Si O O O O Si O Si O O Si O O Si Si Si O O Si O O O O O Si Si O Si Si O Si Si Si O O O O O O O O O O Hf Hf Hf Hf Hf O Hf O O Hf Hf O O O O O O O O Hf O O O Hf Hf O Hf O O Hf Hf O Hf O O Hf O O O O O O Hf O O Hf Hf Hf O O Hf Hf Hf O Hf O O O O O O O O O O O Th Ba Th Th O O O O O O O Th O Th O Ba Th O O O", "tags": "0100001010110000100011001011011001110111011010101010100011111110001101102121212122212111221212222211221212211112222121111221121121112222111112211111111111111111111111", "positions_angstrom": [[1.927, 1.31, 7.784], [6.608, 7.224, 11.89], [3.949, 4.829, 6.013], [0.362, 1.265, 5.663], [1.901, 1.433, 6.151], [4.692, 8.739, 5.528], [8.874, 2.32, 12.158], [2.369, 4.428, 6.143], [3.802, 8.773, 15.541], [0.579, 6.617, 7.586], [2.368, 7.774, 13.469], [7.583, 1.588, 12.905], [9.398, 4.539, 7.364], [5.057, 4.369, 8.213], [8.849, 8.543, 6.208], [2.846, 0.21, 5.636], [10.13, 7.321, 13.506], [0.757, 1.27, 8.9], [10.086, 7.746, 5.487], [2.122, 8.178, 6.008], [9.962, 2.869, 14.951], [8.087, 5.256, 12.44], [7.41, 8.107, 5.575], [7.438, 3.297, 8.589], [5.325, 3.218, 10.436], [5.612, 6.641, 6.822], [4.857, 8.022, 9.827], [1.043, 8.481, 11.48], [5.364, 5.053, 6.782], [2.805, 3.919, 10.88], [4.142, 3.198, 11.554], [6.166, 9.104, 7.647], [8.04, 3.655, 7.112], [0.231, 0.524, 11.956], [0.455, 4.967, 9.743], [8.615, 8.322, 9.414], [9.86, 1.13, 8.096], [3.016, 7.486, 14.918], [4.028, 1.524, 11.727], [0.302, 2.314, 10.045], [2.357, 2.89, 5.589], [7.197, 8.891, 9.995], [7.649, 6.094, 11.159], [6.804, 4.389, 6.301], [10.354, 2.075, 11.607], [1.598, 4.3, 7.598], [5.371, 9.561, 11.931], [5.981, 8.136, 6.339], [6.642, 1.245, 11.599], [1.528, 5.65, 5.388], [5.255, 0.559, 11.18], [9.491, 1.085, 6.508], [6.166, 4.016, 9.342], [8.904, 10.156, 6.057], [3.611, 9.394, 7.834], [0.962, 7.053, 6.069], [4.522, 3.911, 12.931], [9.598, 9.405, 10.068], [8.752, 6.898, 10.235], [1.342, 10.48, 9.713], [6.746, 5.333, 10.07], [5.973, 8.401, 10.958], [1.013, 7.391, 12.671], [8.875, 8.168, 7.782], [4.966, 9.235, 8.726], [0.256, 5.11, 8.102], [1.249, 5.859, 12.073], [1.324, 4.561, 11.08], [3.306, 9.262, 6.235], [0.438, 9.811, 10.857], [5.092, 0.132, 9.612], [8.444, 2.309, 6.288], [2.6, 6.558, 24.55], [4.159, 4.359, 18.875], [2.596, 1.309, 24.553], [1.794, 7.188, 15.942], [6.098, 8.998, 24.609], [6.257, 7.323, 15.323], [4.345, 1.348, 22.599], [8.002, 0.083, 19.115], [9.598, 5.187, 23.079], [4.348, 2.602, 24.183], [0.849, 7.85, 24.18], [7.881, 5.135, 20.122], [7.847, 7.851, 24.18], [7.612, 2.094, 17.209], [1.142, 7.391, 20.406], [9.518, 0.002, 21.068], [7.847, 1.351, 22.598], [0.848, 2.6, 24.181], [0.81, 3.976, 20.377], [2.598, 8.999, 24.612], [8.197, 5.547, 15.295], [0.849, 4.072, 22.792], [0.844, 1.35, 22.597], [2.598, 3.75, 24.61], [9.596, 6.555, 24.551], [7.845, 6.6, 22.596], [8.995, 8.592, 16.203], [5.265, 8.312, 16.973], [6.096, 6.557, 24.55], [9.598, 3.746, 24.604], [6.495, 9.962, 15.859], [2.6, 10.437, 23.084], [0.908, 0.682, 20.388], [6.098, 1.308, 24.553], [6.098, 5.187, 23.08], [7.031, 5.333, 18.27], [9.741, 5.123, 21.033], [7.429, 8.721, 19.961], [4.336, 9.485, 20.25], [7.847, 9.324, 22.793], [6.098, 10.437, 23.083], [9.598, 8.995, 24.604], [6.098, 3.749, 24.607], [8.133, 1.47, 20.536], [4.346, 6.598, 22.594], [9.968, 2.323, 20.148], [6.023, 5.322, 20.931], [6.192, 10.345, 20.899], [2.731, 10.459, 20.973], [4.348, 4.072, 22.793], [4.347, 7.849, 24.181], [7.039, 8.587, 18.018], [2.16, 2.514, 20.531], [7.848, 2.602, 24.181], [6.232, 3.389, 17.994], [7.986, 0.046, 17.127], [4.348, 9.322, 22.794], [2.373, 5.393, 20.846], [3.055, 2.514, 18.624], [4.35, 6.111, 20.066], [9.599, 10.437, 23.081], [0.852, 9.323, 22.794], [2.598, 5.186, 23.08], [7.847, 4.073, 22.792], [4.315, 9.604, 18.299], [0.854, 6.672, 18.604], [7.219, 3.129, 19.882], [4.892, 1.893, 18.165], [5.654, 7.86, 20.247], [9.598, 1.305, 24.553], [0.847, 6.598, 22.596], [1.46, 3.981, 18.53], [7.976, 0.144, 13.566], [3.083, 7.811, 20.344], [10.322, 2.759, 17.111], [1.303, 9.362, 17.219], [9.842, 4.752, 14.02], [7.857, 8.561, 14.393], [9.844, 0.58, 16.822], [2.646, 2.973, 16.647], [3.859, 6.081, 14.987], [9.369, 4.456, 18.549], [0.607, 3.458, 12.139], [8.591, 7.11, 19.718], [0.73, 9.184, 19.753], [9.138, 6.33, 17.373], [1.504, 1.132, 18.472], [5.994, 5.0, 14.388], [4.28, 6.812, 17.992], [4.779, 1.452, 15.384], [2.606, 5.335, 17.025], [0.229, 5.043, 16.221], [6.885, 2.658, 13.891], [5.481, 3.926, 16.16]]}, "structure_after_r2SCAN": {"cell_angstrom": [10.5, 10.5, 30.0], "elements": "O O O O Si O O Si O O O Si O O Si O O Si O O O O O O O O O O Si O Si O Si O O Si O Si O O O O Si O Si O O Si O O Si Si Si O O Si O O O O O Si Si O Si Si O Si Si Si O O O O O O O O O O Hf Hf Hf Hf Hf O Hf O O Hf Hf O O O O O O O O Hf O O O Hf Hf O Hf O O Hf Hf O Hf O O Hf O O O O O O Hf O O Hf Hf Hf O O Hf Hf Hf O Hf O O O O O O O O O O O Th Ba Th Th O O O O O O O Th O Th O Ba Th O O O", "tags": "0100001010110000100011001011011001110111011010101010100011111110001101102121212122212111221212222211221212211112222121111221121121112222111112211111111111111111111111", "positions_angstrom": [[1.927, 1.31, 7.784], [6.65, 7.181, 11.852], [3.949, 4.829, 6.013], [0.362, 1.265, 5.663], [1.901, 1.433, 6.151], [4.692, 8.739, 5.528], [8.936, 2.239, 12.056], [2.369, 4.428, 6.143], [4.021, 8.568, 15.41], [0.579, 6.617, 7.586], [2.648, 7.663, 13.274], [7.675, 1.453, 12.793], [9.398, 4.539, 7.364], [5.057, 4.369, 8.213], [8.849, 8.543, 6.208], [2.846, 0.21, 5.636], [10.359, 7.246, 13.385], [0.757, 1.27, 8.9], [10.086, 7.746, 5.487], [2.122, 8.178, 6.008], [10.132, 2.739, 14.75], [8.212, 5.244, 12.391], [7.41, 8.107, 5.575], [7.438, 3.297, 8.589], [5.323, 3.032, 10.317], [5.612, 6.641, 6.822], [4.881, 7.999, 9.801], [1.216, 8.435, 11.383], [5.364, 5.053, 6.782], [2.842, 3.778, 10.739], [4.177, 3.107, 11.471], [6.166, 9.104, 7.647], [8.04, 3.655, 7.112], [0.365, 0.472, 11.941], [0.458, 4.924, 9.726], [8.632, 8.292, 9.416], [9.86, 1.13, 8.096], [3.244, 7.304, 14.743], [4.076, 1.452, 11.749], [0.346, 2.301, 10.046], [2.357, 2.89, 5.589], [7.22, 8.87, 9.99], [7.671, 6.034, 11.128], [6.804, 4.389, 6.301], [10.439, 2.012, 11.61], [1.598, 4.3, 7.598], [5.381, 9.514, 11.903], [5.981, 8.136, 6.339], [6.723, 1.143, 11.487], [1.528, 5.65, 5.388], [5.294, 0.511, 11.158], [9.491, 1.085, 6.508], [6.15, 3.959, 9.334], [8.904, 10.156, 6.057], [3.611, 9.394, 7.834], [0.962, 7.053, 6.069], [4.605, 3.908, 12.765], [9.634, 9.308, 10.146], [8.728, 6.816, 10.14], [1.326, 10.438, 9.64], [6.678, 5.248, 10.142], [5.995, 8.361, 10.94], [1.238, 7.316, 12.553], [8.875, 8.168, 7.782], [4.966, 9.235, 8.726], [0.256, 5.11, 8.102], [1.435, 5.778, 11.959], [1.402, 4.468, 10.998], [3.306, 9.262, 6.235], [0.518, 9.751, 10.838], [5.088, 0.119, 9.591], [8.444, 2.309, 6.288], [2.897, 6.236, 24.349], [4.428, 4.037, 18.696], [2.893, 0.987, 24.352], [1.967, 6.973, 15.676], [6.395, 8.676, 24.408], [6.468, 7.106, 15.126], [4.642, 1.026, 22.398], [8.276, -0.253, 18.901], [9.896, 4.865, 22.878], [4.645, 2.279, 23.982], [1.146, 7.528, 23.979], [8.14, 4.778, 19.952], [8.144, 7.529, 23.979], [7.802, 1.833, 17.041], [1.429, 7.081, 20.193], [9.803, -0.306, 20.861], [8.144, 1.029, 22.397], [1.145, 2.278, 23.98], [1.145, 3.62, 20.281], [2.896, 8.676, 24.411], [8.381, 5.332, 15.204], [1.147, 3.75, 22.591], [1.141, 1.027, 22.396], [2.896, 3.428, 24.409], [9.894, 6.233, 24.35], [8.142, 6.278, 22.395], [9.211, 8.364, 16.012], [5.499, 8.038, 16.829], [6.393, 6.235, 24.349], [9.895, 3.424, 24.403], [6.704, 9.696, 15.704], [2.898, 10.115, 22.883], [1.191, 0.359, 20.16], [6.395, 0.986, 24.352], [6.395, 4.865, 22.878], [7.124, 5.119, 18.203], [10.031, 4.767, 20.814], [7.696, 8.398, 19.77], [4.615, 9.162, 20.11], [8.145, 9.002, 22.592], [6.395, 10.115, 22.882], [9.896, 8.673, 24.403], [6.396, 3.427, 24.406], [8.399, 1.135, 20.332], [4.643, 6.276, 22.392], [10.24, 2.015, 19.907], [6.295, 4.973, 20.769], [6.502, 10.037, 20.705], [2.992, 10.117, 20.78], [4.645, 3.749, 22.592], [4.645, 7.527, 23.98], [7.322, 8.168, 17.827], [2.472, 2.15, 20.318], [8.146, 2.279, 23.98], [6.38, 3.156, 17.85], [8.201, -0.161, 16.934], [4.645, 9.0, 22.593], [2.68, 5.061, 20.653], [3.258, 2.241, 18.368], [4.664, 5.793, 19.869], [9.897, 10.114, 22.88], [1.149, 9.001, 22.593], [2.896, 4.864, 22.879], [8.145, 3.751, 22.59], [4.651, 9.322, 18.17], [1.165, 6.407, 18.38], [7.484, 2.798, 19.686], [5.078, 1.605, 17.881], [5.939, 7.539, 20.091], [9.895, 0.982, 24.352], [1.144, 6.276, 22.395], [1.627, 3.701, 18.388], [8.108, 0.007, 13.396], [3.369, 7.482, 20.156], [10.452, 2.554, 16.935], [1.43, 9.104, 16.982], [10.082, 4.695, 13.961], [8.035, 8.39, 14.215], [10.037, 0.371, 16.578], [2.828, 2.799, 16.434], [4.064, 5.895, 14.821], [9.434, 4.213, 18.25], [0.711, 3.396, 12.108], [8.894, 6.81, 19.559], [1.015, 8.872, 19.535], [9.211, 6.179, 17.244], [1.743, 0.83, 18.236], [6.164, 4.824, 14.278], [4.49, 6.532, 17.79], [4.949, 1.217, 15.22], [2.732, 5.143, 16.877], [0.433, 4.869, 16.073], [6.934, 2.481, 13.778], [5.701, 3.707, 16.026]]}, "run_times": ["melt and quench of 2 cells with the learned potential PET-MAD, 64 runs (166 atoms): 2,287 to 4,981 s each on 4 vCPUs (AMD EPYC, Intel Xeon).", "r²SCAN relaxation, 128 runs (166 atoms): 161 to 1,592 s each on 16 vCPUs (AMD EPYC, Intel Xeon).", "HSE06 single point, 4 runs (166 atoms): 442 to 631 s each on 16 vCPUs (AMD EPYC)."]}